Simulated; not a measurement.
{"formula": "Cs3Hg2F9", "space_group": "P-3m1", "property": "magnetic ground state among collinear orders", "method": {"name": "r²SCAN", "program": "dft", "known_error": "On insulators without a U in our tests, it told rightly whether a magnet has a net moment or is an antiferromagnet in 124 of 135, missed measured ordered moments by 0.4 μB on average, and gave an order to 9 of 22 that really have none. Its competing phases and elements may have used any of our builds. Put on one zero, their energies agreed within 0.13 meV per atom in nine of ten, but about one magnetic run in fifty ended in another state."}, "notes": ["The moments are spins alone, and a site's is that within a sphere whose radius is about 0.4 of its atom's shortest bond.", "A label such as F1 counts that element's sites, in the structure's order.", "The values with spin–orbit coupling rest on a further run, with no atom moved and the spins started along c. All the others leave it out."], "caution": "Some of these results are doubtful; see the notes after them.", "structure": {"cell": {"a": 6.381, "c": 8.063}, "sites": [["Cs", "1a", 0, 0, 0], ["Cs", "2d", "1/3", "2/3", 0.3657], ["Hg", "2d", "1/3", "2/3", 0.8455], ["F", "3e", 0.5, 0, 0], ["F", "6i", 0.1747, 0.8253, 0.6976]], "relaxed_in": "r²SCAN", "starting_structure": "a calculated one from the Alexandria database"}, "values": {"magnetic_order": "antiferromagnetic", "kind_of_order_is_decided_in_this_method": true, "net_moment_μB_per_formula_unit": 0.0, "site_moments_μB": {"Hg": [0.23, -0.23], "F1": [0.13, -0.13, 0.0], "F2": [0.16, -0.16, 0.12, -0.12]}, "with_spin_orbit": {"sizes_of_spin_moments_μB": {"Hg": 0.23, "F": {"from": 0.0, "to": 0.15}}}, "without_it_on_the_same_k_points": {"sizes_of_spin_moments_μB": {"Hg": 0.23, "F": {"from": 0.0, "to": 0.16}}}, "list_of_orders": [{"order": "the ground state's order (spins opposed in 1/3 of the Hg–Hg pairs at 4.46 Å and 1/3 at 6.67 Å)", "energy_meV_per_magnetic_atom": -12.8}, {"order": "spins opposed in 1/3 of the Hg–Hg pairs at 4.46 Å and 2/3 at 6.67 Å", "energy_meV_per_magnetic_atom": -12.7}, {"order": "parallel spins", "energy_meV_per_magnetic_atom": 0}, {"order": "spins opposed in none of the Hg–Hg pairs at 4.46 Å and all at 6.67 Å", "energy_meV_per_magnetic_atom": 0.1}]}, "ground_state": {"method": "r²SCAN", "program": "dft", "energy_above_hull_meV_per_atom": 34}, "notes_on_the_results": {"notes": ["By their coarse meshes of k-points, the list's energies can be several meV off.", "Spins are opposed in 1/3 of the Hg–Hg pairs at 4.45 Å and in 2/3 at 6.38 Å. The spins form (100) layers 1.8 to 3.7 Å apart, two up and two down. The pairs that F bridges at over 140° are Hg–F–Hg at 4.45 Å (180°), 1/3 opposed.", "This is the lowest state found from nine collinear starts. The list's distances and energies, per Hg, are from rougher runs with fewer k-points, on the structure relaxed from parallel spins. With the two compared states relaxed and with the full k-points, this state lies 18.2 meV per Hg below parallel spins. The list leaves out the state without moments, which lies at +23.", "In its magnetic order, a distortion strains the crystal by up to 1.4% and shifts atoms by up to 0.02 Å, which is averaged out in the structure that is given. Before that averaging, Hg has 6 F at 2.10 to 2.24 Å.", "In r²SCAN, a gap as narrow as this crystal's is often half the real one, or less."]}}